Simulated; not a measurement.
{"series": "Bi adatoms on Ge(100), with different endings", "what_changes": "the surface's ending", "about": "These values are gathered from the members' own records, and the series may have further members that aren't given here. A pair of members is compared in the methods that have both. The methods disagree on it if two put it in opposite orders, each by more than any stated margin, and it's otherwise too close to tell if one is within that margin. Signs are counted likewise. A percentage is null where the mean size is within the margin. Agreement between methods doesn't show that they're right.", "quantities": [{"quantity": "adsorption energy, in eV", "methods_and_checks": ["Plane-wave PAW in the DFT code. Sites and paths were searched on a learned potential that was corrected to each member's first method, and were converged in every semilocal one, while any hybrid's values are single points. An adsorption energy is from the clean slab and the free atom, and is negative where the atom binds. Against 26 measured adsorption energies of metal atoms, nearly all on metals, r²SCAN+rVV10's median error is 26% (0.53 eV; always guessing the measured median gives 15%), and it binds too strongly in 21. That misses our mark of 10%."], "members": [{"member": "Ge(100)-(2×1), with one H on each dimer atom", "note": "Its own record lists a doubt. The search's lowest site opens no bond of the surface's caps. A separate start, with the atom inside one of the surface's bonds to H, ended with one Ge–H bond open, 0.63 eV higher in r²SCAN+rVV10. That is only a local minimum, and other such structures, which can be far lower, weren't sought.", "r²SCAN+rVV10": -1.893, "rev-vdW-DF2": -2.076, "PBEsol": -2.037, "HSE06+D3(BJ)": -2.12}, {"member": "bare Ge(100), with buckled dimers (p(2×2))", "note": "Its own record lists a doubt, and the adatom is only metastable on the surface. A rearranged structure has an adsorption energy of -2.57 eV in r²SCAN+rVV10.", "r²SCAN+rVV10": -2.348, "rev-vdW-DF2": -2.614, "PBEsol": -2.626, "HSE06+D3(BJ)": -2.497}], "agreement": {"margin": 0.02, "all methods": {"on_each_member's_sign": {"agree": 2, "disagree": 0}, "on_each_pair's_order": {"agree": 1, "disagree": 0}}, "rev-vdW-DF2 against r²SCAN+rVV10": {"on_each_member's_sign": {"agree": 2, "disagree": 0}, "on_each_pair's_order": {"agree": 1, "disagree": 0}, "mean_difference": -0.225, "mean_absolute_difference_as_percent_of_the_mean_size": 10.6, "mean_absolute_difference_in_changes_between_members_as_percent_of_their_mean_size": 18.2}, "PBEsol against r²SCAN+rVV10": {"on_each_member's_sign": {"agree": 2, "disagree": 0}, "on_each_pair's_order": {"agree": 1, "disagree": 0}, "mean_difference": -0.211, "mean_absolute_difference_as_percent_of_the_mean_size": 10.0, "mean_absolute_difference_in_changes_between_members_as_percent_of_their_mean_size": 29.5}, "HSE06+D3(BJ) against r²SCAN+rVV10": {"on_each_member's_sign": {"agree": 2, "disagree": 0}, "on_each_pair's_order": {"agree": 1, "disagree": 0}, "mean_difference": -0.188, "mean_absolute_difference_as_percent_of_the_mean_size": 8.9, "mean_absolute_difference_in_changes_between_members_as_percent_of_their_mean_size": 17.1}}}]}